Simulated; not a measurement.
{"material": "ZrO2 with Sr on 3.12% of the cation sites and compensating vacancies on 1.56% of the O sites, as a (111) film at +2% biaxial strain", "wanted": "its permittivity, stiffness and piezoelectric constants", "series": ["Fluorite oxides with 1 Sr on cation sites and 1 anion vacancy, in a cell of 32 formula units, as a (111) film at +2% strain: the host changes", "ZrO2 with 1 Sr on cation sites and 1 anion vacancy, in a cell of 32 formula units, as a (111) film: the strain changes", "ZrO2 with 1 X on cation sites and 1 anion vacancy, in a cell of 32 formula units, as a (111) film at +2% strain: the element X changes", "ZrO2 with n Sr on cation sites and n anion vacancies, in a cell of 32 formula units, as a (111) film at +2% strain: the number n changes"], "method": "Plane-wave PAW DFT in our DFT code, at 0 K, in a neutral periodic cell of 32 formula units, Zr31SrO63, with a smooth cutoff centred at 570 eV (510 in HSE06). Structures were searched with the learned potential PET-MAD, and relaxed on the forces of r²SCAN+rVV10. The cations are in one fixed quasi-random arrangement. Vacancies and guest anions are on the lowest sites that a search of each stress-free phase found. The search for the tetragonal phase leans against forms in which Hf and Zr lose their eighth bond, so such a form can lie lower. The film is a bulk cell with no surfaces, whose plane is held at this strain from the same composition's stress-free polar phase (positive is tensile). It can stretch and shear out of that plane. The other phases are clamped to that plane, each in the lowest of the orientations that fit it best. One that wasn't found may last in an orientation that fits less well. Values in r²SCAN, PBEsol and LDA are each relaxed again in that functional, on its own lattice. Gaps are between the last filled and the first empty level on four k-points that include Γ, after a search for lower electronic states, and HSE06's are on the r²SCAN+rVV10 structures. Optical permittivities and Born charges are by perturbation theory, on k-points that our DFT code refines. The ions' harmonic response, the stiffness and the Berry phases are by finite differences on the k-point (¼, ¼, ¼).", "definitions": "Permittivities are relative and at fixed strain, stiffnesses are at fixed field, and piezoelectric constants are the proper ones. All are those of one domain, with no part from moving walls, hopping defects or a change of phase. Axes 1, 2 and 3 are x, y and z, which lie along or near each cell's a, b and c. In the polar phase a is the long axis, and c points along the polarisation as counted from the fluorite structure. The tetragonal phase has a cell like the fluorite's, and its fourfold axis is that of its largest shift, which is usually a. d33f is along the normal of the film, with the plane across it clamped. A mean is a third of the trace. Stiffnesses are the slopes of the stress in the strained state, and C13 is that of σ3. The effective polar frequency is that at which one vibration with all the Born charges' strength would give the ions' part of the permittivity. The shifts are means along axis 3, for a field or a strain along it, and linearity is tested only there. Coordinations are Hoppe's effective ones.", "known_errors": ["Mean errors of r²SCAN+rVV10 against measurements at room temperature, with marks that were set beforehand: monoclinic and polar fluorites' static permittivity, 17% on 4 values (mark 25%); bulk yttria-stabilised zirconia's static permittivity, 21% on 4 values (mark 20%) and 44% on 1 change with doping, which misses; doped tetragonal and cubic films' static permittivity, 41% on 6 values (mark 25%), which misses; yttria-stabilised zirconia's optical permittivity, 9% on 1 value (mark 10%).", "For HfO2 and its alloys alone, the sizes were off by these amounts: static permittivity −31 to +145% (8 values).", "For ZrO2 and its alloys alone, the sizes were off by these amounts: static permittivity −11 to +27% (6 values); optical permittivity +9% (1 value).", "Laboratories differ by up to about half on these permittivities. Stiffnesses, piezoelectric constants, strained films and uncompensated vacancies weren't checked against measurements.", "Against denser k-meshes, in one or two doped cells, the semilocal permittivities, stiffnesses and e33 moved by 0.2% at most, and the shears' e by under 2%, but the one k-point splits tetragonal HfO2's two equal principal values by up to 6%.", "In 16 polar cells VASP, along our DFT code's patterns of shifts, differed on average by 2.9% in the ions' part of ε33, 3.7% in e33 and 0.6% in C33.", "In 3 doped hafnias, the standard deviation between two or three quasi-random arrangements was 0 to 2% in the monoclinic phase's mean static permittivity, 1 to 5% in the polar one's, 18 to 39% in the tetragonal one's and 7 to 43% in e33.", "In 5 doped zirconias, the standard deviation between two or three quasi-random arrangements was 0 to 1% in the monoclinic phase's mean static permittivity, 1 to 10% in the polar one's, 2 to 7% in the tetragonal one's and 3 to 32% in e33."], "doubts": ["Some of these results are doubtful; see the notes after them."], "phases": {"polar orthorhombic (Pca2₁)": {"mean_static_permittivity": {"r²SCAN+rVV10": 28.0, "r²SCAN": 29.0, "PBEsol": 29.4, "LDA": 27.5}, "static_permittivity_normal_to_the_film": {"r²SCAN+rVV10": 27.2, "r²SCAN": 28.1, "PBEsol": 28.5, "LDA": 27.2}, "static_permittivity_11_22_33": {"r²SCAN+rVV10": [22.9, 29.3, 31.7], "r²SCAN": [23.3, 30.8, 33.0], "PBEsol": [24.3, 31.4, 32.6], "LDA": [22.9, 28.9, 30.7]}, "mean_optical_permittivity": {"r²SCAN+rVV10": 4.98, "r²SCAN": 4.95, "PBEsol": 5.43, "LDA": 5.42}, "e33_C_per_m2": {"r²SCAN+rVV10": -1.44, "r²SCAN": -1.37, "PBEsol": -1.33, "LDA": -1.44}, "e31_C_per_m2": {"r²SCAN+rVV10": -2.11, "r²SCAN": -2.6, "PBEsol": -1.97, "LDA": -1.18}, "e32_C_per_m2": {"r²SCAN+rVV10": -2.11, "r²SCAN": -2.16, "PBEsol": -1.97, "LDA": -1.84}, "e15_C_per_m2": {"r²SCAN+rVV10": -0.39, "r²SCAN": -0.5, "PBEsol": -0.4, "LDA": -0.21}, "e24_C_per_m2": {"r²SCAN+rVV10": 0.67, "r²SCAN": 0.63, "PBEsol": 0.72, "LDA": 0.79}, "d33f_pm_per_V": {"r²SCAN+rVV10": -0.79, "r²SCAN": -1.07, "PBEsol": -0.52, "LDA": 0.5}, "C11_C22_C33_GPa": {"r²SCAN+rVV10": [288, 350, 354], "r²SCAN": [253, 347, 352], "PBEsol": [281, 341, 343], "LDA": [325, 362, 361]}, "C23_C13_C12_GPa": {"r²SCAN+rVV10": [110, 82, 107], "r²SCAN": [108, 68, 91], "PBEsol": [110, 84, 107], "LDA": [120, 107, 132]}, "C44_C55_C66_GPa": {"r²SCAN+rVV10": [76, 61, 94], "r²SCAN": [73, 53, 87], "PBEsol": [71, 58, 89], "LDA": [75, 67, 98]}, "gap_eV": {"r²SCAN+rVV10": 3.97, "r²SCAN": 4.01, "PBEsol": 3.52, "LDA": 3.49, "HSE06": 5.07}, "lattice_constants_A": {"r²SCAN+rVV10": [5.326, 5.107, 5.138], "r²SCAN": [5.343, 5.118, 5.152], "PBEsol": [5.31, 5.097, 5.125], "LDA": [5.262, 5.063, 5.085]}, "what_explains_them_in_r²SCAN+rVV10": {"angles_deg": [91.5, 91.4, 91.3], "volume_per_cation_site_A3": 34.91, "density_g_per_cm3": 5.832, "by_element": {"Sr": {"coordination": 6.3, "bond_A": 2.457, "bader_charge_e": 1.6, "mean_born_charge_e": 2.63, "shift_against_O_pm_per_MV_per_cm": 1.14, "shift_against_O_pm_per_percent_of_strain": -2.45}, "Zr": {"coordination": 6.5, "bond_A": 2.15, "bader_charge_e": 2.69, "mean_born_charge_e": 5.34, "shift_against_O_pm_per_MV_per_cm": 1.16, "shift_against_O_pm_per_percent_of_strain": -1.08}, "O": {"coordination": 3.3, "bond_A": 2.152, "bader_charge_e": -1.35, "mean_born_charge_e": -2.67}}, "mean_stress_in_the_plane_GPa": 5.8, "anions'_mean_polar_shift_A": 0.257, "vacancies'_and_guest_anions'_sites": [{"what": "anion vacancy", "bonded_sites": ["Sr", "Zr", "Zr"], "nearest_dopant_A": 2.0}], "effective_polar_frequency_per_cm": 279, "ions'_part_of_the_permittivity_33": {"linear": 26.8, "between fields of ±1 MV/cm": 26.8}, "with_the_ions_clamped": {"e33_C_per_m2": 0.6, "C33_GPa": 399}, "ions'_part_of_e33_C_per_m2": {"linear": -2.03, "between strains of ±0.5%": -2.04}}}, "tetragonal (P4₂/nmc)": {"orientation": "It has its fourfold axis at about 55° to the film's normal.", "mean_static_permittivity": {"r²SCAN+rVV10": 31.2, "r²SCAN": 32.3, "PBEsol": 31.5, "LDA": 30.8}, "static_permittivity_normal_to_the_film": {"r²SCAN+rVV10": 28.1, "r²SCAN": 29.6, "PBEsol": 28.4, "LDA": 26.6}, "static_permittivity's_principal_values": {"r²SCAN+rVV10": [22.2, 32.8, 38.5], "r²SCAN": [22.2, 33.9, 40.7], "PBEsol": [23.4, 33.1, 38.0], "LDA": [22.7, 31.1, 38.4]}, "mean_optical_permittivity": {"r²SCAN+rVV10": 5.0, "r²SCAN": 4.97, "PBEsol": 5.45, "LDA": 5.44}, "gap_eV": {"r²SCAN+rVV10": 4.1, "r²SCAN": 4.14, "PBEsol": 3.6, "LDA": 3.6, "HSE06": 5.23}, "lattice_constants_A": {"r²SCAN+rVV10": [5.226, 5.135, 5.139], "r²SCAN": [5.247, 5.147, 5.148], "PBEsol": [5.205, 5.125, 5.127], "LDA": [5.155, 5.086, 5.092]}, "share_of_Hf_and_Zr_with_eight_bonds_of_those_that_vacancies_allow": {"r²SCAN+rVV10": 0.44, "r²SCAN": 0.33, "PBEsol": 0.41, "LDA": 0.44}, "what_explains_them_in_r²SCAN+rVV10": {"angles_deg": [91.1, 92.6, 92.2], "volume_per_cation_site_A3": 34.41, "density_g_per_cm3": 5.917, "by_element": {"Sr": {"coordination": 6.9, "bond_A": 2.482, "bader_charge_e": 1.6, "mean_born_charge_e": 2.63, "shift_against_O_pm_per_MV_per_cm": 0.15}, "Zr": {"coordination": 6.6, "bond_A": 2.152, "bader_charge_e": 2.69, "mean_born_charge_e": 5.36, "shift_against_O_pm_per_MV_per_cm": 1.25}, "O": {"coordination": 3.3, "bond_A": 2.156, "bader_charge_e": -1.35, "mean_born_charge_e": -2.68}}, "mean_stress_in_the_plane_GPa": 3.3, "anions'_mean_tetragonal_shift_along_a_b_c_A": [0.26, 0.02, 0.02], "vacancies'_and_guest_anions'_sites": [{"what": "anion vacancy", "bonded_sites": ["Sr", "Zr", "Zr", "Zr"], "nearest_dopant_A": 2.1}], "effective_polar_frequency_per_cm": 262, "ions'_part_of_the_permittivity_33": {"linear": 30.1, "between fields of ±1 MV/cm": 30.4}}}, "monoclinic (P2₁/c)": {"orientation": "It has its long axis (when stress-free) at about 55° to the film's normal, its twofold axis at about 55° to the film's normal and the normal within its obtuse angle.", "mean_static_permittivity": {"r²SCAN+rVV10": 21.3, "r²SCAN": 21.7, "PBEsol": 22.1, "LDA": 20.7}, "static_permittivity_normal_to_the_film": {"r²SCAN+rVV10": 22.3, "r²SCAN": 22.8, "PBEsol": 23.1, "LDA": 21.5}, "static_permittivity's_principal_values": {"r²SCAN+rVV10": [18.3, 22.3, 23.1], "r²SCAN": [18.3, 23.1, 23.6], "PBEsol": [18.6, 23.4, 24.2], "LDA": [17.9, 21.7, 22.6]}, "mean_optical_permittivity": {"r²SCAN+rVV10": 4.97, "r²SCAN": 4.94, "PBEsol": 5.41, "LDA": 5.4}, "gap_eV": {"r²SCAN+rVV10": 4.04, "r²SCAN": 4.11, "PBEsol": 3.57, "LDA": 3.5, "HSE06": 5.13}, "lattice_constants_A": {"r²SCAN+rVV10": [5.151, 5.349, 4.986], "r²SCAN": [5.172, 5.36, 4.999], "PBEsol": [5.139, 5.341, 4.971], "LDA": [5.089, 5.306, 4.934]}, "what_explains_them_in_r²SCAN+rVV10": {"angles_deg": [90.4, 95.3, 90.6], "volume_per_cation_site_A3": 34.2, "density_g_per_cm3": 5.953, "by_element": {"Sr": {"coordination": 5.8, "bond_A": 2.418, "bader_charge_e": 1.59, "mean_born_charge_e": 2.7, "shift_against_O_pm_per_MV_per_cm": 0.84}, "Zr": {"coordination": 6.6, "bond_A": 2.138, "bader_charge_e": 2.67, "mean_born_charge_e": 5.29, "shift_against_O_pm_per_MV_per_cm": 0.62}, "O": {"coordination": 3.3, "bond_A": 2.137, "bader_charge_e": -1.34, "mean_born_charge_e": -2.65}}, "mean_stress_in_the_plane_GPa": -1.7, "vacancies'_and_guest_anions'_sites": [{"what": "anion vacancy", "bonded_sites": ["Sr", "Zr", "Zr"], "nearest_dopant_A": 2.1}], "effective_polar_frequency_per_cm": 334, "ions'_part_of_the_permittivity_33": {"linear": 17.4, "between fields of ±1 MV/cm": 17.4}}}}, "changes": {"from": "ZrO2 with Sr on 3.12% of the cation sites and compensating vacancies on 1.56% of the O sites, as a (111) film at 0% biaxial strain", "the polar phase's static permittivity normal to the film": {"r²SCAN+rVV10": 1.6, "r²SCAN": 1.6, "PBEsol": 1.5, "LDA": 2.0, "methods_agree_on_the_sign": "yes"}, "the polar phase's e33, in C/m²": {"r²SCAN+rVV10": 0.17, "r²SCAN": 0.03, "PBEsol": 0.16, "LDA": 0.32, "methods_agree_on_the_sign": "yes"}, "the polar phase's d33 with its plane clamped, in pm/V": {"r²SCAN+rVV10": 2.07, "r²SCAN": 2.04, "PBEsol": 2.2, "LDA": 2.85, "methods_agree_on_the_sign": "yes"}, "the tetragonal phase's static permittivity normal to the film, with its fourfold axis at about 55° to the film's normal": {"r²SCAN+rVV10": -22.1, "r²SCAN": -21.8, "PBEsol": -22.1, "LDA": -16.4, "methods_agree_on_the_sign": "yes"}}, "r²SCAN+rVV10_structure_of_the_polar_phase": {"cell_A": [[10.651, -0.122, -0.142], [-0.123, 10.213, -0.142], [-0.123, -0.122, 10.275]], "fractional_positions": {"Sr": "0.0011 0.0086 0.0031", "Zr": "0.9825 0.9886 0.5017; 0.0128 0.7591 0.7523; 0.0129 0.7558 0.2463; 0.9827 0.4864 0.9963; 0.9813 0.4954 0.5042; 0.0140 0.2602 0.7429; 0.0044 0.2676 0.2665; 0.7669 0.9920 0.7509; 0.7655 0.9926 0.2514; 0.7404 0.7615 0.0017; 0.7344 0.7587 0.5011; 0.7632 0.4930 0.7515; 0.7647 0.4966 0.2484; 0.7313 0.2563 0.0007; 0.7309 0.2544 0.5004; 0.4866 0.9861 0.9996; 0.4825 0.9875 0.5013; 0.5158 0.7557 0.7485; 0.5138 0.7565 0.2487; 0.4895 0.4932 0.9993; 0.4830 0.4897 0.4978; 0.5139 0.2559 0.7470; 0.5126 0.2562 0.2493; 0.2639 0.9872 0.7546; 0.2631 0.9905 0.2549; 0.2376 0.7538 0.0002; 0.2325 0.7569 0.5006; 0.2659 0.4965 0.7463; 0.2632 0.4917 0.2463; 0.2522 0.2611 0.9881; 0.2354 0.2541 0.4986", "O": "0.8608 0.8550 0.8699; 0.8852 0.8580 0.6252; 0.8596 0.8602 0.3785; 0.8788 0.8487 0.1329; 0.9322 0.5913 0.8262; 0.8172 0.5945 0.5755; 0.9303 0.5940 0.3289; 0.8175 0.5902 0.0720; 0.8588 0.3566 0.8749; 0.8845 0.3603 0.6243; 0.8595 0.3583 0.3756; 0.8901 0.3605 0.1274; 0.9236 0.1022 0.8018; 0.8131 0.0894 0.5632; 0.9338 0.0924 0.3214; 0.8122 0.1070 0.0867; 0.6131 0.8921 0.8760; 0.6341 0.8914 0.6242; 0.6097 0.8911 0.3754; 0.6354 0.8949 0.1237; 0.6803 0.6558 0.8226; 0.5679 0.6563 0.5722; 0.6800 0.6571 0.3227; 0.5704 0.6586 0.0750; 0.6111 0.3924 0.8733; 0.6348 0.3908 0.6243; 0.6101 0.3921 0.3748; 0.6371 0.3913 0.1243; 0.6745 0.1538 0.8254; 0.5667 0.1554 0.5749; 0.6768 0.1568 0.3235; 0.5585 0.1579 0.0735; 0.3668 0.8551 0.8755; 0.3843 0.8592 0.6272; 0.3605 0.8560 0.3762; 0.3896 0.8608 0.1256; 0.4328 0.5952 0.8264; 0.3191 0.5949 0.5750; 0.4295 0.5912 0.3219; 0.3184 0.5874 0.0732; 0.3658 0.3609 0.8669; 0.3869 0.3576 0.6198; 0.3571 0.3580 0.3692; 0.3910 0.3598 0.1202; 0.4231 0.0990 0.8331; 0.3161 0.0934 0.5770; 0.4281 0.0944 0.3279; 0.2941 0.0913 0.0763; 0.1267 0.8794 0.8696; 0.1329 0.8946 0.6232; 0.1099 0.8893 0.3766; 0.1456 0.8731 0.1337; 0.1794 0.6489 0.8262; 0.0695 0.6575 0.5782; 0.1818 0.6515 0.3278; 0.0746 0.6405 0.0820; 0.1157 0.3891 0.8768; 0.1374 0.3919 0.6233; 0.1099 0.3969 0.3774; 0.1343 0.3490 0.1241; 0.1702 0.1481 0.8342; 0.0672 0.1610 0.5680; 0.1735 0.1548 0.3201"}}, "notes_on_the_results": {"doubts": ["In every method the tetragonal cell has distorted with the cell's own period, and only 33 to 44% of the Hf and Zr that could have eight bonds keep them. That can halve its permittivity."]}, "run_times": ["one phase's search with PET-MAD, and its r²SCAN+rVV10 relaxations in our DFT code, 3 runs (95 atoms): 446 to 555 s each on 4 vCPUs (AMD EPYC).", "one phase's search with PET-MAD, and its r²SCAN+rVV10 relaxations in our DFT code, 3 runs (95 atoms): 570 to 1,305 s each on 8 vCPUs (AMD EPYC, Intel Xeon).", "one phase's r²SCAN+rVV10 relaxations in our DFT code as a clamped film, with starts and steps from PET-MAD, 3 runs (95 atoms): 114 to 675 s each on 8 vCPUs (AMD EPYC, Intel Xeon).", "r²SCAN+rVV10 relaxations and responses to fields and strains, for 3 phases, in our DFT code (95 atoms): 3,813 s on 16 vCPUs (Intel Xeon 6975P-C).", "the phases relaxed again in r²SCAN, in our DFT code, with steps from PET-MAD (95 atoms): 341 s on 8 vCPUs (Intel Xeon).", "r²SCAN relaxations and responses to fields and strains, for 3 phases, in our DFT code (95 atoms): 2,152 s on 16 vCPUs (Intel Xeon 6975P-C).", "the phases relaxed again in PBEsol, in our DFT code, with steps from PET-MAD (95 atoms): 128 s on 8 vCPUs (AMD EPYC).", "PBEsol relaxations and responses to fields and strains, for 3 phases, in our DFT code (95 atoms): 1,883 s on 16 vCPUs (Intel Xeon Platinum 8488C).", "the phases relaxed again in LDA, in our DFT code, with steps from PET-MAD (95 atoms): 345 s on 8 vCPUs (Intel Xeon).", "LDA relaxations and responses to fields and strains, for 3 phases, in our DFT code (95 atoms): 722 s on 16 vCPUs (AMD EPYC 9R45).", "HSE06 single points in our DFT code, with a search for lower electronic states (95 atoms): 1,034 s on 16 vCPUs (Intel Xeon)."]}